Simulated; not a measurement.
{"material": "amorphous Al₀.₉B₀.₁O₁.₅ on GaN", "family": "amorphous insulators on GaN and silicon carbide", "design": {"channel": "GaN", "host": "Al", "guest": "B", "share": 0.1, "nitrogen": 0}, "what": "one periodic stack of amorphous Al₀.₉B₀.₁O₁.₅ and GaN(0001), with two interfaces", "formula": "Al47Ga120B5H18N120O87", "method": "Quenched from the melt with the learned potential PET-MAD, and partly relaxed in r²SCAN with the channel's inner planes held. The barriers use this stack's line-up, HSE06 edges for the channel, and dielectric-dependent PBE0 edges for the vibrating glass. The channel is two mirrored halves, whose backs are capped with hydrogen and face each other across a gap.", "check_against_measurements": {"summary": "Barriers for holes were compared with 18 photoemission values from three groups, mostly of simple oxides on GaN. A change of insulator within one group's values was 0.63 eV off, against 1.03 eV for predicting no change, but among the metal oxides alone it was hardly better than predicting no change. Barriers for electrons failed the same check (1.6 eV off, no better than no change), and oxynitrides, the interface's own dipole and the other properties are unchecked.", "properties": {"barrier for holes": {"bar": "missed, with an error in a change of 0.63 eV, where 0.5 was allowed and predicting no change gives 1.03", "least_change_taken_as_resolved": "0.65 eV"}}, "failed": {"barrier for electrons": "an error in a change of 1.63 eV, against a bar of 0.50 and 1.60 for predicting no change"}}, "known_limit": "Against 12 measured cases on GaN and SiC, ten of this method's conduction edges were within about 0.8 eV, as often high as low. MgO's was about 3 eV too low, and that of an oxide of Al and Ti 1.5 eV too high. So a change in the barrier for electrons between insulators was no better than predicting none.", "caveats": ["By our own rule, a cell is partly crystallised if its cations' strongest Bragg peak is over half a perfect crystal's. Glassy ones have 0.15 to 0.4 of it, and some lie between.", "The hybrid's gaps of these glasses can miss those of real films by about 2 eV either way. Silica's is 9.9 eV against a measured 8.9 (Afanas'ev and Stesmans, 2000), and MgO's barriers on GaN are 2.3 eV for holes and 0.1 for electrons, against a measured 1.2 and 2.8 (Supardan and colleagues, 2019)."], "against_photoemission": "This very pair wasn't compared. In the check's Al₂O₃ on GaN, the insulator's conduction edge over the channel's valence edge is 0.13 eV above the median of 3 series of measurements (whose values span 0.8 eV), and the barrier for holes is within 0.1 eV of the median of 2 series of measurements (whose values span 0.8 eV). This design may miss by another amount.", "quench_ps": 13.8, "partly_crystallised": false, "strongest_bragg_peak_of_the_cations": 0.245, "barriers_ev": {"electrons": 2.029, "holes": 2.188}, "r2scan_gap_at_one_k_point_ev": 2.387, "largest_force_left_ev_angstrom": 0.07, "structure_from_learned_potential": {"lattice_angstrom": [[9.567, 5.524, 0.0], [-9.567, 5.524, 0.0], [0.0, 0.0, 45.307]], "sites_fractional": [["Ga", 0.9986, 0.5034, 0.6177], ["Ga", 0.1666, 0.8326, 0.6182], ["Ga", 0.9981, 0.0079, 0.6234], ["Ga", 0.1707, 0.3324, 0.6191], ["Ga", 0.3316, 0.6612, 0.6138], ["Ga", 0.3398, 0.166, 0.6194], ["Ga", 0.5004, 0.4942, 0.6184], ["Ga", 0.6612, 0.8246, 0.621], ["Ga", 0.5022, 0.9934, 0.6199], ["Ga", 0.6712, 0.3334, 0.6161], ["Ga", 0.8327, 0.6688, 0.6194], ["Ga", 0.8357, 0.1672, 0.6199], ["N", 0.1662, 0.6669, 0.6033], ["N", 0.3366, 0.9974, 0.6052], ["N", 0.1693, 0.163, 0.6061], ["N", 0.3368, 0.4969, 0.6034], ["N", 0.5009, 0.8302, 0.6044], ["N", 0.5014, 0.3301, 0.6037], ["N", 0.6654, 0.6642, 0.6048], ["N", 0.828, 0.9947, 0.6065], ["N", 0.6668, 0.1615, 0.6056], ["N", 0.8349, 0.504, 0.6034], ["N", 0.0007, 0.8395, 0.6074], ["N", 0.003, 0.3363, 0.6055], ["Ga", 0.1658, 0.6668, 0.5609], ["Ga", 0.3342, 0.0, 0.5621], ["Ga", 0.1667, 0.1652, 0.5628], ["Ga", 0.3339, 0.4985, 0.561], ["Ga", 0.5016, 0.834, 0.5615], ["Ga", 0.4996, 0.3329, 0.5614], ["Ga", 0.6665, 0.6666, 0.5621], ["Ga", 0.8327, 0.9987, 0.5631], ["Ga", 0.6667, 0.1653, 0.5621], ["Ga", 0.8339, 0.5013, 0.5612], ["Ga", 0.9998, 0.835, 0.5631], ["Ga", 0.0005, 0.3338, 0.5623], ["N", 0.0, 0.5, 0.5478], ["N", 0.1667, 0.8333, 0.5478], ["N", 0.0, 0.0, 0.5478], ["N", 0.1667, 0.3333, 0.5478], ["N", 0.3333, 0.6667, 0.5478], ["N", 0.3333, 0.1667, 0.5478], ["N", 0.5, 0.5, 0.5478], ["N", 0.6667, 0.8333, 0.5478], ["N", 0.5, 0.0, 0.5478], ["N", 0.6667, 0.3333, 0.5478], ["N", 0.8333, 0.6667, 0.5478], ["N", 0.8333, 0.1667, 0.5478], ["Ga", 0.0, 0.5, 0.5046], ["Ga", 0.1667, 0.8333, 0.5046], ["Ga", 0.0, 0.0, 0.5046], ["Ga", 0.1667, 0.3333, 0.5046], ["Ga", 0.3333, 0.6667, 0.5046], ["Ga", 0.3333, 0.1667, 0.5046], ["Ga", 0.5, 0.5, 0.5046], ["Ga", 0.6667, 0.8333, 0.5046], ["Ga", 0.5, 0.0, 0.5046], ["Ga", 0.6667, 0.3333, 0.5046], ["Ga", 0.8333, 0.6667, 0.5046], ["Ga", 0.8333, 0.1667, 0.5046], ["N", 0.1667, 0.6667, 0.4905], ["N", 0.3333, 1.0, 0.4905], ["N", 0.1667, 0.1667, 0.4905], ["N", 0.3333, 0.5, 0.4905], ["N", 0.5, 0.8333, 0.4905], ["N", 0.5, 0.3333, 0.4905], ["N", 0.6667, 0.6667, 0.4905], ["N", 0.8333, 1.0, 0.4905], ["N", 0.6667, 0.1667, 0.4905], ["N", 0.8333, 0.5, 0.4905], ["N", 0.0, 0.8333, 0.4905], ["N", 1.0, 0.3333, 0.4905], ["Ga", 0.1667, 0.6667, 0.4473], ["Ga", 0.3333, 1.0, 0.4473], ["Ga", 0.1667, 0.1667, 0.4473], ["Ga", 0.3333, 0.5, 0.4473], ["Ga", 0.5, 0.8333, 0.4473], ["Ga", 0.5, 0.3333, 0.4473], ["Ga", 0.6667, 0.6667, 0.4473], ["Ga", 0.8333, 1.0, 0.4473], ["Ga", 0.6667, 0.1667, 0.4473], ["Ga", 0.8333, 0.5, 0.4473], ["Ga", 0.0, 0.8333, 0.4473], ["Ga", 1.0, 0.3333, 0.4473], ["N", 0.0, 0.5, 0.4332], ["N", 0.1667, 0.8333, 0.4332], ["N", 0.0, 0.0, 0.4332], ["N", 0.1667, 0.3333, 0.4332], ["N", 0.3333, 0.6667, 0.4332], ["N", 0.3333, 0.1667, 0.4332], ["N", 0.5, 0.5, 0.4332], ["N", 0.6667, 0.8333, 0.4332], ["N", 0.5, 0.0, 0.4332], ["N", 0.6667, 0.3333, 0.4332], ["N", 0.8333, 0.6667, 0.4332], ["N", 0.8333, 0.1667, 0.4332], ["Ga", 0.0, 0.5, 0.39], ["Ga", 0.1667, 0.8333, 0.39], ["Ga", 0.0, 0.0, 0.39], ["Ga", 0.1667, 0.3333, 0.39], ["Ga", 0.3333, 0.6667, 0.39], ["Ga", 0.3333, 0.1667, 0.39], ["Ga", 0.5, 0.5, 0.39], ["Ga", 0.6667, 0.8333, 0.39], ["Ga", 0.5, 0.0, 0.39], ["Ga", 0.6667, 0.3333, 0.39], ["Ga", 0.8333, 0.6667, 0.39], ["Ga", 0.8333, 0.1667, 0.39], ["N", 0.1667, 0.6667, 0.3759], ["N", 0.3333, 1.0, 0.3759], ["N", 0.1667, 0.1667, 0.3759], ["N", 0.3333, 0.5, 0.3759], ["N", 0.5, 0.8333, 0.3759], ["N", 0.5, 0.3333, 0.3759], ["N", 0.6667, 0.6667, 0.3759], ["N", 0.8333, 1.0, 0.3759], ["N", 0.6667, 0.1667, 0.3759], ["N", 0.8333, 0.5, 0.3759], ["N", 0.0, 0.8333, 0.3759], ["N", 1.0, 0.3333, 0.3759], ["H", 0.3333, 1.0, 0.3533], ["H", 0.1667, 0.1667, 0.3533], ["H", 0.3333, 0.5, 0.3533], ["H", 0.5, 0.8333, 0.3533], ["H", 0.6667, 0.6667, 0.3533], ["H", 0.6667, 0.1667, 0.3533], ["H", 0.8333, 0.5, 0.3533], ["H", 0.0, 0.8333, 0.3533], ["H", 1.0, 0.3333, 0.3533], ["Ga", 0.0169, 0.5081, 0.9942], ["Ga", 0.1683, 0.8354, 0.0004], ["Ga", 0.0074, 0.0081, 0.0024], ["Ga", 0.1715, 0.3413, 0.9989], ["Ga", 0.3413, 0.6707, 0.9989], ["Ga", 0.3373, 0.168, 0.0025], ["Ga", 0.5095, 0.5027, 0.0034], ["Ga", 0.6717, 0.8359, 0.9988], ["Ga", 0.5048, 0.0005, 0.0011], ["Ga", 0.6765, 0.3378, 0.0002], ["Ga", 0.8389, 0.6745, 0.0009], ["Ga", 0.8348, 0.1674, 0.9978], ["N", 0.1744, 0.6727, 0.0129], ["N", 0.336, 0.9992, 0.0145], ["N", 0.1737, 0.1734, 0.0152], ["N", 0.3402, 0.5036, 0.0143], ["N", 0.5075, 0.8368, 0.0146], ["N", 0.5074, 0.3342, 0.0149], ["N", 0.672, 0.672, 0.0147], ["N", 0.8357, 0.0022, 0.014], ["N", 0.6685, 0.1688, 0.0138], ["N", 0.8429, 0.506, 0.0127], ["N", 0.0069, 0.8397, 0.0152], ["N", 1.0, 0.3337, 0.013], ["Ga", 0.167, 0.6664, 0.0564], ["Ga", 0.3334, 0.999, 0.0576], ["Ga", 0.1674, 0.168, 0.0578], ["Ga", 0.3332, 0.5002, 0.0572], ["Ga", 0.501, 0.8332, 0.0572], ["Ga", 0.5014, 0.3332, 0.0579], ["Ga", 0.6679, 0.6685, 0.0577], ["Ga", 0.8329, 0.0007, 0.0569], ["Ga", 0.6674, 0.167, 0.057], ["Ga", 0.8357, 0.5008, 0.0563], ["Ga", 0.0013, 0.8343, 0.0578], ["Ga", 0.9996, 0.3335, 0.0561], ["N", 0.0, 0.5, 0.0714], ["N", 0.1667, 0.8333, 0.0714], ["N", 0.0, 0.0, 0.0714], ["N", 0.1667, 0.3333, 0.0714], ["N", 0.3333, 0.6667, 0.0714], ["N", 0.3333, 0.1667, 0.0714], ["N", 0.5, 0.5, 0.0714], ["N", 0.6667, 0.8333, 0.0714], ["N", 0.5, 0.0, 0.0714], ["N", 0.6667, 0.3333, 0.0714], ["N", 0.8333, 0.6667, 0.0714], ["N", 0.8333, 0.1667, 0.0714], ["Ga", 0.0, 0.5, 0.1146], ["Ga", 0.1667, 0.8333, 0.1146], ["Ga", 0.0, 0.0, 0.1146], ["Ga", 0.1667, 0.3333, 0.1146], ["Ga", 0.3333, 0.6667, 0.1146], ["Ga", 0.3333, 0.1667, 0.1146], ["Ga", 0.5, 0.5, 0.1146], ["Ga", 0.6667, 0.8333, 0.1146], ["Ga", 0.5, 0.0, 0.1146], ["Ga", 0.6667, 0.3333, 0.1146], ["Ga", 0.8333, 0.6667, 0.1146], ["Ga", 0.8333, 0.1667, 0.1146], ["N", 0.1667, 0.6667, 0.1288], ["N", 0.3333, 1.0, 0.1288], ["N", 0.1667, 0.1667, 0.1288], ["N", 0.3333, 0.5, 0.1288], ["N", 0.5, 0.8333, 0.1288], ["N", 0.5, 0.3333, 0.1288], ["N", 0.6667, 0.6667, 0.1288], ["N", 0.8333, 1.0, 0.1288], ["N", 0.6667, 0.1667, 0.1288], ["N", 0.8333, 0.5, 0.1288], ["N", 0.0, 0.8333, 0.1288], ["N", 1.0, 0.3333, 0.1288], ["Ga", 0.1667, 0.6667, 0.172], ["Ga", 0.3333, 1.0, 0.172], ["Ga", 0.1667, 0.1667, 0.172], ["Ga", 0.3333, 0.5, 0.172], ["Ga", 0.5, 0.8333, 0.172], ["Ga", 0.5, 0.3333, 0.172], ["Ga", 0.6667, 0.6667, 0.172], ["Ga", 0.8333, 1.0, 0.172], ["Ga", 0.6667, 0.1667, 0.172], ["Ga", 0.8333, 0.5, 0.172], ["Ga", 0.0, 0.8333, 0.172], ["Ga", 1.0, 0.3333, 0.172], ["N", 0.0, 0.5, 0.1861], ["N", 0.1667, 0.8333, 0.1861], ["N", 0.0, 0.0, 0.1861], ["N", 0.1667, 0.3333, 0.1861], ["N", 0.3333, 0.6667, 0.1861], ["N", 0.3333, 0.1667, 0.1861], ["N", 0.5, 0.5, 0.1861], ["N", 0.6667, 0.8333, 0.1861], ["N", 0.5, 0.0, 0.1861], ["N", 0.6667, 0.3333, 0.1861], ["N", 0.8333, 0.6667, 0.1861], ["N", 0.8333, 0.1667, 0.1861], ["Ga", 0.0, 0.5, 0.2293], ["Ga", 0.1667, 0.8333, 0.2293], ["Ga", 0.0, 0.0, 0.2293], ["Ga", 0.1667, 0.3333, 0.2293], ["Ga", 0.3333, 0.6667, 0.2293], ["Ga", 0.3333, 0.1667, 0.2293], ["Ga", 0.5, 0.5, 0.2293], ["Ga", 0.6667, 0.8333, 0.2293], ["Ga", 0.5, 0.0, 0.2293], ["Ga", 0.6667, 0.3333, 0.2293], ["Ga", 0.8333, 0.6667, 0.2293], ["Ga", 0.8333, 0.1667, 0.2293], ["N", 0.1667, 0.6667, 0.2434], ["N", 0.3333, 1.0, 0.2434], ["N", 0.1667, 0.1667, 0.2434], ["N", 0.3333, 0.5, 0.2434], ["N", 0.5, 0.8333, 0.2434], ["N", 0.5, 0.3333, 0.2434], ["N", 0.6667, 0.6667, 0.2434], ["N", 0.8333, 1.0, 0.2434], ["N", 0.6667, 0.1667, 0.2434], ["N", 0.8333, 0.5, 0.2434], ["N", 0.0, 0.8333, 0.2434], ["N", 1.0, 0.3333, 0.2434], ["H", 0.3333, 1.0, 0.2659], ["H", 0.1667, 0.1667, 0.2659], ["H", 0.3333, 0.5, 0.2659], ["H", 0.5, 0.8333, 0.2659], ["H", 0.6667, 0.6667, 0.2659], ["H", 0.6667, 0.1667, 0.2659], ["H", 0.8333, 0.5, 0.2659], ["H", 0.0, 0.8333, 0.2659], ["H", 1.0, 0.3333, 0.2659], ["B", 0.036, 0.1773, 0.7891], ["Al", 0.0665, 0.4514, 0.786], ["O", 0.4708, 0.9564, 0.96], ["O", 0.4797, 0.9436, 0.6616], ["O", 0.3567, 0.1578, 0.8562], ["O", 0.3132, 0.6112, 0.8572], ["Al", 0.5396, 0.2363, 0.8409], ["Al", 0.3871, 0.0686, 0.7842], ["O", 0.7455, 0.0683, 0.8012], ["Al", 0.0445, 0.0991, 0.7262], ["O", 0.2419, 0.3188, 0.961], ["O", 0.1712, 0.1122, 0.9083], ["O", 0.4299, 0.5963, 0.6991], ["O", 0.8698, 0.4317, 0.7059], ["O", 0.9739, 0.8452, 0.9162], ["O", 0.3804, 0.8939, 0.8546], ["O", 0.0896, 0.4436, 0.7483], ["O", 0.5327, 0.3586, 0.8111], ["O", 0.3763, 0.0288, 0.9088], ["O", 0.2416, 0.9989, 0.8092], ["O", 0.2942, 0.0001, 0.7094], ["O", 0.8794, 0.0138, 0.9138], ["O", 0.8271, 0.8694, 0.8703], ["Al", 0.5077, 0.6268, 0.7356], ["O", 0.999, 0.5654, 0.6568], ["O", 0.972, 0.7536, 0.7928], ["Al", 0.9853, 0.7247, 0.9399], ["O", 0.0557, 0.2967, 0.802], ["Al", 0.7808, 0.5281, 0.8705], ["Al", 0.2145, 0.6152, 0.7313], ["O", 0.2986, 0.5065, 0.9168], ["B", 0.9986, 0.2197, 0.8651], ["O", 0.8659, 0.1653, 0.8746], ["O", 0.1119, 0.9568, 0.8578], ["O", 0.9044, 0.4874, 0.8534], ["O", 0.586, 0.125, 0.8621], ["O", 0.7978, 0.2388, 0.7411], ["Al", 0.3421, 0.1641, 0.896], ["O", 0.6498, 0.0032, 0.9079], ["O", 0.8077, 0.1754, 0.959], ["Al", 0.2314, 0.9132, 0.8441], ["Al", 0.3042, 0.7187, 0.8284], ["O", 0.2232, 0.2097, 0.721], ["Al", 0.2209, 0.4476, 0.8365], ["O", 0.0114, 0.0349, 0.9618], ["O", 0.6653, 0.3527, 0.9578], ["O", 0.1565, 0.4939, 0.9683], ["Al", 0.4573, 0.7742, 0.6774], ["O", 0.5794, 0.6287, 0.8403], ["Al", 0.5027, 0.4523, 0.8389], ["O", 0.6796, 0.7217, 0.7167], ["O", 0.5298, 0.2443, 0.7104], ["Al", 0.5495, 0.9989, 0.8303], ["O", 0.308, 0.7605, 0.702], ["Al", 0.774, 0.0894, 0.761], ["O", 0.3752, 0.1543, 0.9621], ["Al", 0.4892, 0.9829, 0.889], ["O", 0.5022, 0.5057, 0.7593], ["Al", 0.971, 0.4302, 0.8805], ["O", 0.9897, 0.057, 0.6625], ["Al", 0.8284, 0.5127, 0.6755], ["O", 0.6766, 0.4883, 0.6982], ["B", 0.7452, 0.9646, 0.8175], ["O", 0.1489, 0.7345, 0.8333], ["Al", 0.275, 0.4834, 0.6793], ["O", 0.2053, 0.3411, 0.6578], ["O", 0.2183, 0.5549, 0.8074], ["O", 0.9603, 0.5578, 0.9551], ["O", 0.9011, 0.9318, 0.7212], ["O", 0.5124, 0.4699, 0.6589], ["Al", 0.9675, 0.6319, 0.8229], ["O", 0.4508, 0.839, 0.8063], ["Al", 0.5354, 0.8537, 0.9409], ["Al", 0.3538, 0.1704, 0.726], ["O", 0.6934, 0.8605, 0.9565], ["O", 0.0897, 0.1014, 0.8031], ["O", 0.3069, 0.6406, 0.6551], ["Al", 0.3359, 0.9872, 0.9468], ["Al", 0.1979, 0.1466, 0.8388], ["O", 0.4557, 0.3198, 0.9116], ["Al", 0.8659, 0.8891, 0.9424], ["O", 0.509, 0.4839, 0.9619], ["O", 0.7278, 0.4483, 0.7592], ["Al", 0.4986, 0.3281, 0.9475], ["O", 0.1674, 0.8457, 0.9574], ["Al", 0.8452, 0.1678, 0.9221], ["O", 0.3083, 0.3519, 0.8376], ["Al", 0.7539, 0.7566, 0.8395], ["Al", 0.0748, 0.9358, 0.7892], ["Al", 0.6464, 0.6278, 0.6802], ["O", 0.6274, 0.9349, 0.751], ["O", 0.0583, 0.1417, 0.8607], ["O", 0.1134, 0.56, 0.9022], ["Al", 0.5549, 0.3954, 0.7729], ["O", 0.9648, 0.1275, 0.7624], ["B", 0.8259, 0.793, 0.7257], ["Al", 0.3008, 0.6376, 0.8945], ["O", 0.858, 0.7381, 0.9624], ["Al", 0.1691, 0.6663, 0.6736], ["O", 0.9585, 0.5242, 0.7915], ["O", 0.5213, 0.1191, 0.8098], ["O", 0.606, 0.7667, 0.6607], ["Al", 0.1209, 0.4514, 0.9313], ["O", 0.7989, 0.8832, 0.8109], ["O", 0.0387, 0.2729, 0.9236], ["O", 0.8094, 0.6604, 0.66], ["Al", 0.3497, 0.9876, 0.6741], ["O", 0.8534, 0.3354, 0.9104], ["O", 0.0698, 0.3637, 0.8606], ["Al", 0.9645, 0.3468, 0.7183], ["O", 0.6669, 0.9417, 0.8447], ["O", 0.6972, 0.3552, 0.6559], ["O", 0.3829, 0.6784, 0.7503], ["Al", 0.5462, 0.3342, 0.6755], ["Al", 0.3671, 0.5054, 0.9512], ["O", 0.1071, 0.6923, 0.742], ["O", 0.3603, 0.9268, 0.7614], ["O", 0.8794, 0.7154, 0.736], ["Al", 0.8116, 0.4369, 0.934], ["Al", 0.9206, 0.6233, 0.7617], ["O", 0.8233, 0.5603, 0.9081], ["O", 0.4264, 0.6845, 0.9615], ["Al", 0.7608, 0.9789, 0.8807], ["O", 0.1986, 0.8354, 0.6589], ["O", 0.4195, 0.8037, 0.9078], ["O", 0.982, 0.1983, 0.7034], ["Al", 0.1187, 0.1793, 0.938], ["O", 0.1419, 0.9749, 0.754], ["O", 0.4279, 0.2136, 0.7623], ["O", 0.6086, 0.3998, 0.8616], ["Al", 0.2101, 0.8763, 0.7378], ["B", 0.9478, 0.1457, 0.6736], ["O", 0.4003, 0.1605, 0.6585], ["O", 0.8422, 0.6619, 0.8431], ["Al", 0.4651, 0.8466, 0.7669], ["Al", 0.0069, 0.968, 0.8872], ["O", 0.8655, 0.1867, 0.6595], ["Al", 0.7092, 0.3505, 0.7266], ["O", 0.1404, 0.5042, 0.6973]]}, "structure_after_r2scan": {"lattice_angstrom": [[9.567, 5.524, 0.0], [-9.567, 5.524, 0.0], [0.0, 0.0, 45.307]], "sites_fractional": [["Ga", 0.9954, 0.5023, 0.618], ["Ga", 0.1638, 0.8322, 0.6182], ["Ga", 0.9951, 0.0074, 0.6237], ["Ga", 0.1681, 0.3317, 0.6192], ["Ga", 0.3283, 0.66, 0.6142], ["Ga", 0.337, 0.1646, 0.6195], ["Ga", 0.4981, 0.4934, 0.6186], ["Ga", 0.6579, 0.8232, 0.6213], ["Ga", 0.499, 0.9921, 0.6202], ["Ga", 0.6682, 0.332, 0.6163], ["Ga", 0.8302, 0.668, 0.6197], ["Ga", 0.8331, 0.166, 0.6201], ["N", 0.1632, 0.6661, 0.6035], ["N", 0.3344, 0.9966, 0.6053], ["N", 0.1669, 0.1623, 0.6063], ["N", 0.3346, 0.4964, 0.6037], ["N", 0.4978, 0.829, 0.6047], ["N", 0.4989, 0.3291, 0.6039], ["N", 0.663, 0.6634, 0.605], ["N", 0.8253, 0.9936, 0.6066], ["N", 0.6641, 0.1604, 0.6058], ["N", 0.832, 0.503, 0.6036], ["N", 0.998, 0.8389, 0.6076], ["N", 0.0002, 0.3353, 0.6056], ["Ga", 0.1655, 0.6667, 0.561], ["Ga", 0.3341, 0.0, 0.5622], ["Ga", 0.1664, 0.1652, 0.5629], ["Ga", 0.3337, 0.4985, 0.5612], ["Ga", 0.5013, 0.834, 0.5617], ["Ga", 0.4994, 0.3328, 0.5615], ["Ga", 0.6662, 0.6666, 0.5622], ["Ga", 0.8323, 0.9985, 0.5631], ["Ga", 0.6664, 0.1651, 0.5623], ["Ga", 0.8335, 0.5012, 0.5613], ["Ga", 0.9993, 0.835, 0.5632], ["Ga", 0.0002, 0.3338, 0.5623], ["N", 0.0, 0.5, 0.5478], ["N", 0.1667, 0.8333, 0.5478], ["N", 0.0, 0.0, 0.5478], ["N", 0.1667, 0.3333, 0.5478], ["N", 0.3333, 0.6667, 0.5478], ["N", 0.3333, 0.1667, 0.5478], ["N", 0.5, 0.5, 0.5478], ["N", 0.6667, 0.8333, 0.5478], ["N", 0.5, 0.0, 0.5478], ["N", 0.6667, 0.3333, 0.5478], ["N", 0.8333, 0.6667, 0.5478], ["N", 0.8333, 0.1667, 0.5478], ["Ga", 0.0, 0.5, 0.5046], ["Ga", 0.1667, 0.8333, 0.5046], ["Ga", 0.0, 0.0, 0.5046], ["Ga", 0.1667, 0.3333, 0.5046], ["Ga", 0.3333, 0.6667, 0.5046], ["Ga", 0.3333, 0.1667, 0.5046], ["Ga", 0.5, 0.5, 0.5046], ["Ga", 0.6667, 0.8333, 0.5046], ["Ga", 0.5, 0.0, 0.5046], ["Ga", 0.6667, 0.3333, 0.5046], ["Ga", 0.8333, 0.6667, 0.5046], ["Ga", 0.8333, 0.1667, 0.5046], ["N", 0.1667, 0.6667, 0.4905], ["N", 0.3333, 1.0, 0.4905], ["N", 0.1667, 0.1667, 0.4905], ["N", 0.3333, 0.5, 0.4905], ["N", 0.5, 0.8333, 0.4905], ["N", 0.5, 0.3333, 0.4905], ["N", 0.6667, 0.6667, 0.4905], ["N", 0.8333, 1.0, 0.4905], ["N", 0.6667, 0.1667, 0.4905], ["N", 0.8333, 0.5, 0.4905], ["N", 0.0, 0.8333, 0.4905], ["N", 1.0, 0.3333, 0.4905], ["Ga", 0.1667, 0.6667, 0.4473], ["Ga", 0.3333, 1.0, 0.4473], ["Ga", 0.1667, 0.1667, 0.4473], ["Ga", 0.3333, 0.5, 0.4473], ["Ga", 0.5, 0.8333, 0.4473], ["Ga", 0.5, 0.3333, 0.4473], ["Ga", 0.6667, 0.6667, 0.4473], ["Ga", 0.8333, 1.0, 0.4473], ["Ga", 0.6667, 0.1667, 0.4473], ["Ga", 0.8333, 0.5, 0.4473], ["Ga", 0.0, 0.8333, 0.4473], ["Ga", 1.0, 0.3333, 0.4473], ["N", 0.0, 0.5, 0.4332], ["N", 0.1667, 0.8333, 0.4332], ["N", 0.0, 0.0, 0.4332], ["N", 0.1667, 0.3333, 0.4332], ["N", 0.3333, 0.6667, 0.4332], ["N", 0.3333, 0.1667, 0.4332], ["N", 0.5, 0.5, 0.4332], ["N", 0.6667, 0.8333, 0.4332], ["N", 0.5, 0.0, 0.4332], ["N", 0.6667, 0.3333, 0.4332], ["N", 0.8333, 0.6667, 0.4332], ["N", 0.8333, 0.1667, 0.4332], ["Ga", 0.0, 0.5, 0.39], ["Ga", 0.1667, 0.8333, 0.39], ["Ga", 0.0, 0.0, 0.39], ["Ga", 0.1667, 0.3333, 0.39], ["Ga", 0.3333, 0.6667, 0.39], ["Ga", 0.3333, 0.1667, 0.39], ["Ga", 0.5, 0.5, 0.39], ["Ga", 0.6667, 0.8333, 0.39], ["Ga", 0.5, 0.0, 0.39], ["Ga", 0.6667, 0.3333, 0.39], ["Ga", 0.8333, 0.6667, 0.39], ["Ga", 0.8333, 0.1667, 0.39], ["N", 0.1667, 0.6667, 0.3759], ["N", 0.3333, 1.0, 0.3759], ["N", 0.1667, 0.1667, 0.3759], ["N", 0.3333, 0.5, 0.3759], ["N", 0.5, 0.8333, 0.3759], ["N", 0.5, 0.3333, 0.3759], ["N", 0.6667, 0.6667, 0.3759], ["N", 0.8333, 1.0, 0.3759], ["N", 0.6667, 0.1667, 0.3759], ["N", 0.8333, 0.5, 0.3759], ["N", 0.0, 0.8333, 0.3759], ["N", 1.0, 0.3333, 0.3759], ["H", 0.3333, 1.0, 0.3533], ["H", 0.1667, 0.1667, 0.3533], ["H", 0.3333, 0.5, 0.3533], ["H", 0.5, 0.8333, 0.3533], ["H", 0.6667, 0.6667, 0.3533], ["H", 0.6667, 0.1667, 0.3533], ["H", 0.8333, 0.5, 0.3533], ["H", 0.0, 0.8333, 0.3533], ["H", 1.0, 0.3333, 0.3533], ["Ga", 0.014, 0.5079, 0.9943], ["Ga", 0.1648, 0.8345, 0.0003], ["Ga", 0.0043, 0.0075, 0.0024], ["Ga", 0.1684, 0.3401, 0.9992], ["Ga", 0.3378, 0.6697, 0.9989], ["Ga", 0.3346, 0.167, 0.0028], ["Ga", 0.5065, 0.5022, 0.0034], ["Ga", 0.6686, 0.8355, 0.9988], ["Ga", 0.5014, 0.9996, 0.0012], ["Ga", 0.6736, 0.3373, 0.0003], ["Ga", 0.8361, 0.6739, 0.001], ["Ga", 0.8316, 0.167, 0.9981], ["N", 0.1718, 0.6726, 0.013], ["N", 0.3332, 0.9983, 0.0146], ["N", 0.1712, 0.1724, 0.0152], ["N", 0.3374, 0.5031, 0.0143], ["N", 0.5047, 0.8361, 0.0145], ["N", 0.5048, 0.3338, 0.0149], ["N", 0.6692, 0.6715, 0.0146], ["N", 0.833, 0.0015, 0.0141], ["N", 0.6654, 0.1681, 0.0139], ["N", 0.8402, 0.5056, 0.0128], ["N", 0.0043, 0.8394, 0.0152], ["N", 0.9978, 0.3332, 0.0131], ["Ga", 0.1667, 0.6665, 0.0565], ["Ga", 0.333, 0.9988, 0.0576], ["Ga", 0.167, 0.1679, 0.0578], ["Ga", 0.3328, 0.5002, 0.0573], ["Ga", 0.5008, 0.8333, 0.0572], ["Ga", 0.5012, 0.3332, 0.0579], ["Ga", 0.6676, 0.6685, 0.0577], ["Ga", 0.8325, 0.0005, 0.057], ["Ga", 0.6669, 0.1669, 0.0571], ["Ga", 0.8353, 0.5007, 0.0563], ["Ga", 0.001, 0.8343, 0.0578], ["Ga", 0.9992, 0.3334, 0.0561], ["N", 0.0, 0.5, 0.0714], ["N", 0.1667, 0.8333, 0.0714], ["N", 0.0, 0.0, 0.0714], ["N", 0.1667, 0.3333, 0.0714], ["N", 0.3333, 0.6667, 0.0714], ["N", 0.3333, 0.1667, 0.0714], ["N", 0.5, 0.5, 0.0714], ["N", 0.6667, 0.8333, 0.0714], ["N", 0.5, 0.0, 0.0714], ["N", 0.6667, 0.3333, 0.0714], ["N", 0.8333, 0.6667, 0.0714], ["N", 0.8333, 0.1667, 0.0714], ["Ga", 0.0, 0.5, 0.1146], ["Ga", 0.1667, 0.8333, 0.1146], ["Ga", 0.0, 0.0, 0.1146], ["Ga", 0.1667, 0.3333, 0.1146], ["Ga", 0.3333, 0.6667, 0.1146], ["Ga", 0.3333, 0.1667, 0.1146], ["Ga", 0.5, 0.5, 0.1146], ["Ga", 0.6667, 0.8333, 0.1146], ["Ga", 0.5, 0.0, 0.1146], ["Ga", 0.6667, 0.3333, 0.1146], ["Ga", 0.8333, 0.6667, 0.1146], ["Ga", 0.8333, 0.1667, 0.1146], ["N", 0.1667, 0.6667, 0.1288], ["N", 0.3333, 1.0, 0.1288], ["N", 0.1667, 0.1667, 0.1288], ["N", 0.3333, 0.5, 0.1288], ["N", 0.5, 0.8333, 0.1288], ["N", 0.5, 0.3333, 0.1288], ["N", 0.6667, 0.6667, 0.1288], ["N", 0.8333, 1.0, 0.1288], ["N", 0.6667, 0.1667, 0.1288], ["N", 0.8333, 0.5, 0.1288], ["N", 0.0, 0.8333, 0.1288], ["N", 1.0, 0.3333, 0.1288], ["Ga", 0.1667, 0.6667, 0.172], ["Ga", 0.3333, 1.0, 0.172], ["Ga", 0.1667, 0.1667, 0.172], ["Ga", 0.3333, 0.5, 0.172], ["Ga", 0.5, 0.8333, 0.172], ["Ga", 0.5, 0.3333, 0.172], ["Ga", 0.6667, 0.6667, 0.172], ["Ga", 0.8333, 1.0, 0.172], ["Ga", 0.6667, 0.1667, 0.172], ["Ga", 0.8333, 0.5, 0.172], ["Ga", 0.0, 0.8333, 0.172], ["Ga", 1.0, 0.3333, 0.172], ["N", 0.0, 0.5, 0.1861], ["N", 0.1667, 0.8333, 0.1861], ["N", 0.0, 0.0, 0.1861], ["N", 0.1667, 0.3333, 0.1861], ["N", 0.3333, 0.6667, 0.1861], ["N", 0.3333, 0.1667, 0.1861], ["N", 0.5, 0.5, 0.1861], ["N", 0.6667, 0.8333, 0.1861], ["N", 0.5, 0.0, 0.1861], ["N", 0.6667, 0.3333, 0.1861], ["N", 0.8333, 0.6667, 0.1861], ["N", 0.8333, 0.1667, 0.1861], ["Ga", 0.0, 0.5, 0.2293], ["Ga", 0.1667, 0.8333, 0.2293], ["Ga", 0.0, 0.0, 0.2293], ["Ga", 0.1667, 0.3333, 0.2293], ["Ga", 0.3333, 0.6667, 0.2293], ["Ga", 0.3333, 0.1667, 0.2293], ["Ga", 0.5, 0.5, 0.2293], ["Ga", 0.6667, 0.8333, 0.2293], ["Ga", 0.5, 0.0, 0.2293], ["Ga", 0.6667, 0.3333, 0.2293], ["Ga", 0.8333, 0.6667, 0.2293], ["Ga", 0.8333, 0.1667, 0.2293], ["N", 0.1667, 0.6667, 0.2434], ["N", 0.3333, 1.0, 0.2434], ["N", 0.1667, 0.1667, 0.2434], ["N", 0.3333, 0.5, 0.2434], ["N", 0.5, 0.8333, 0.2434], ["N", 0.5, 0.3333, 0.2434], ["N", 0.6667, 0.6667, 0.2434], ["N", 0.8333, 1.0, 0.2434], ["N", 0.6667, 0.1667, 0.2434], ["N", 0.8333, 0.5, 0.2434], ["N", 0.0, 0.8333, 0.2434], ["N", 1.0, 0.3333, 0.2434], ["H", 0.3333, 1.0, 0.2659], ["H", 0.1667, 0.1667, 0.2659], ["H", 0.3333, 0.5, 0.2659], ["H", 0.5, 0.8333, 0.2659], ["H", 0.6667, 0.6667, 0.2659], ["H", 0.6667, 0.1667, 0.2659], ["H", 0.8333, 0.5, 0.2659], ["H", 0.0, 0.8333, 0.2659], ["H", 1.0, 0.3333, 0.2659], ["B", 0.0247, 0.1736, 0.7899], ["Al", 0.0543, 0.4477, 0.7866], ["O", 0.4642, 0.9546, 0.9602], ["O", 0.4728, 0.9407, 0.662], ["O", 0.3484, 0.1581, 0.8564], ["O", 0.3046, 0.6098, 0.8573], ["Al", 0.5314, 0.2349, 0.8411], ["Al", 0.3769, 0.0665, 0.7846], ["O", 0.7311, 0.0635, 0.8017], ["Al", 0.0346, 0.0945, 0.7271], ["O", 0.2355, 0.319, 0.9609], ["O", 0.164, 0.1121, 0.9085], ["O", 0.4199, 0.5932, 0.6994], ["O", 0.8619, 0.4298, 0.7064], ["O", 0.966, 0.8451, 0.9162], ["O", 0.3701, 0.8921, 0.8547], ["O", 0.0782, 0.4409, 0.7489], ["O", 0.5237, 0.3579, 0.8113], ["O", 0.3679, 0.0268, 0.9089], ["O", 0.2314, 0.9947, 0.8094], ["O", 0.2861, 0.9981, 0.7098], ["O", 0.873, 0.015, 0.914], ["O", 0.8186, 0.8694, 0.8705], ["Al", 0.4967, 0.624, 0.7359], ["O", 0.9926, 0.5629, 0.6571], ["O", 0.9614, 0.7512, 0.7935], ["Al", 0.9764, 0.7232, 0.9397], ["O", 0.0432, 0.2928, 0.8026], ["Al", 0.7725, 0.5267, 0.8711], ["Al", 0.2037, 0.6125, 0.7317], ["O", 0.2935, 0.5065, 0.9167], ["B", 0.9894, 0.2186, 0.8651], ["O", 0.8566, 0.1647, 0.8745], ["O", 0.1034, 0.9556, 0.8582], ["O", 0.8958, 0.4861, 0.854], ["O", 0.5765, 0.1226, 0.8622], ["O", 0.787, 0.2354, 0.7414], ["Al", 0.3344, 0.1625, 0.8962], ["O", 0.6414, 0.0021, 0.9082], ["O", 0.8037, 0.1762, 0.9595], ["Al", 0.2208, 0.9104, 0.8443], ["Al", 0.2938, 0.7172, 0.8288], ["O", 0.2128, 0.2057, 0.7212], ["Al", 0.2125, 0.4466, 0.8367], ["O", 0.0054, 0.0361, 0.9619], ["O", 0.6596, 0.3514, 0.9581], ["O", 0.1516, 0.496, 0.9682], ["Al", 0.4499, 0.771, 0.6778], ["O", 0.5698, 0.6263, 0.8413], ["Al", 0.4939, 0.4503, 0.8394], ["O", 0.6687, 0.7184, 0.717], ["O", 0.5216, 0.2427, 0.7108], ["Al", 0.541, 0.9979, 0.8303], ["O", 0.3001, 0.7585, 0.7023], ["Al", 0.7624, 0.086, 0.7615], ["O", 0.3697, 0.1527, 0.9623], ["Al", 0.4806, 0.9808, 0.889], ["O", 0.491, 0.5022, 0.7594], ["Al", 0.9629, 0.4281, 0.8809], ["O", 0.9836, 0.0551, 0.6629], ["Al", 0.8217, 0.51, 0.6758], ["O", 0.6697, 0.4862, 0.6985], ["B", 0.7322, 0.9599, 0.8179], ["O", 0.1381, 0.7315, 0.834], ["Al", 0.2648, 0.4813, 0.6797], ["O", 0.1956, 0.3397, 0.6581], ["O", 0.2063, 0.5525, 0.8079], ["O", 0.9531, 0.5582, 0.9555], ["O", 0.8894, 0.9287, 0.7217], ["O", 0.5064, 0.468, 0.6591], ["Al", 0.9571, 0.6295, 0.8236], ["O", 0.4397, 0.8362, 0.8066], ["Al", 0.529, 0.8529, 0.9408], ["Al", 0.3451, 0.1687, 0.7261], ["O", 0.6879, 0.8612, 0.9565], ["O", 0.0796, 0.0985, 0.8038], ["O", 0.2991, 0.6387, 0.6554], ["Al", 0.3296, 0.9856, 0.9469], ["Al", 0.1892, 0.1465, 0.8394], ["O", 0.4491, 0.3176, 0.9119], ["Al", 0.8601, 0.89, 0.9425], ["O", 0.5031, 0.4813, 0.962], ["O", 0.7167, 0.4447, 0.7597], ["Al", 0.4929, 0.3257, 0.9476], ["O", 0.161, 0.8449, 0.9574], ["Al", 0.839, 0.1677, 0.9225], ["O", 0.2992, 0.3505, 0.8379], ["Al", 0.7438, 0.7544, 0.8402], ["Al", 0.0647, 0.9331, 0.7898], ["Al", 0.64, 0.6254, 0.6804], ["O", 0.616, 0.9317, 0.7515], ["O", 0.0491, 0.1401, 0.8612], ["O", 0.1063, 0.5583, 0.9025], ["Al", 0.5438, 0.3923, 0.7732], ["O", 0.9531, 0.1231, 0.7632], ["B", 0.8148, 0.79, 0.7263], ["Al", 0.2933, 0.6367, 0.8945], ["O", 0.8525, 0.7393, 0.9627], ["Al", 0.162, 0.6655, 0.6739], ["O", 0.9473, 0.5215, 0.7921], ["O", 0.5114, 0.1177, 0.81], ["O", 0.5981, 0.7626, 0.6609], ["Al", 0.1164, 0.4513, 0.9315], ["O", 0.7862, 0.8788, 0.8112], ["O", 0.0323, 0.273, 0.9237], ["O", 0.8029, 0.6573, 0.6602], ["Al", 0.3436, 0.9854, 0.6747], ["O", 0.8454, 0.334, 0.9107], ["O", 0.0618, 0.3627, 0.8608], ["Al", 0.9545, 0.3431, 0.7188], ["O", 0.6554, 0.9383, 0.8453], ["O", 0.6902, 0.3539, 0.6561], ["O", 0.3716, 0.6747, 0.7508], ["Al", 0.539, 0.3322, 0.6758], ["Al", 0.363, 0.5046, 0.951], ["O", 0.0971, 0.6907, 0.7424], ["O", 0.3498, 0.9248, 0.7617], ["O", 0.867, 0.712, 0.737], ["Al", 0.8058, 0.4366, 0.9344], ["Al", 0.91, 0.6213, 0.7626], ["O", 0.8177, 0.561, 0.9087], ["O", 0.4227, 0.6833, 0.9614], ["Al", 0.752, 0.9784, 0.8809], ["O", 0.1926, 0.8345, 0.659], ["O", 0.4112, 0.8022, 0.908], ["O", 0.9729, 0.195, 0.7039], ["Al", 0.1121, 0.1795, 0.938], ["O", 0.1291, 0.9714, 0.7543], ["O", 0.4163, 0.2107, 0.7626], ["O", 0.601, 0.3985, 0.8618], ["Al", 0.1997, 0.8746, 0.7382], ["B", 0.9406, 0.1432, 0.6741], ["O", 0.3946, 0.1585, 0.6589], ["O", 0.8334, 0.6609, 0.8439], ["Al", 0.4535, 0.8433, 0.7672], ["Al", 0.9986, 0.9681, 0.8874], ["O", 0.8581, 0.1839, 0.6599], ["Al", 0.7011, 0.3492, 0.727], ["O", 0.1313, 0.5024, 0.6979]]}, "definitions": "The barrier for holes is the channel's valence edge less the insulator's, and that for electrons is the insulator's conduction edge less the channel's. By our own rule, the glass's valence edge passes over one filled level for every 20 anions, which in oxides usually puts it 0.2 to 0.7 eV under the highest, and with nitrogen can put it further. Its conduction edge passes over up to as many empty levels that are spread over fewer than ten atoms.", "run_times": ["r²SCAN and HSE06 on the channel's crystal (4 atoms): 11 s on 16 vCPUs (Intel Xeon).", "melt, quench and vibrations of the glass with PET-MAD, 6 runs (125 atoms): 1,231 to 2,042 s each on 4 vCPUs (AMD EPYC, Intel Xeon).", "r²SCAN relaxation of the glass in the DFT code, 6 runs (125 atoms): 107 to 1,003 s each on 16 vCPUs (AMD EPYC, Intel Xeon).", "levels of the glass in the DFT code, once with HSE06 and twice with dielectric-dependent PBE0, 6 runs (125 atoms): 132 to 288 s each on 16 vCPUs (AMD EPYC, Intel Xeon).", "melt and quench of the insulator on the channel with PET-MAD, 10 runs (307 atoms): 722 to 2,619 s each on 16 vCPUs (AMD EPYC, Intel Xeon).", "r²SCAN relaxation of the stack in the DFT code, 10 runs (397 atoms): 293 to 1,126 s each on 16 vCPUs (AMD EPYC, Intel Xeon)."]}